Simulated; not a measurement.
{"formula": "La2Rh4GeSi3", "space_group": "P-4m2", "property": "relaxed structure and formation energy", "method": {"name": "r²SCAN", "program": "dft", "known_error": "On alloys and other crystals with few anions or none in our tests, it missed measured formation enthalpies by 0.05 eV per atom and volumes by 1.5% on average. Its competing phases and elements may have used any of our builds. Put on one zero, their energies agreed within 0.13 meV per atom in nine of ten, but about one magnetic run in fifty ended in another state."}, "notes": ["A learned potential took the relaxation's first steps, and DFT finished it. No distortion of lower symmetry was looked for, except any that an order of spins or orbitals brings, so the crystal may be unstable against one.", "The hull is built from a list of measured and predicted phases of these elements, in the same method. Most of those were relaxed by a learned potential and then loosely by DFT, which in a few left the potential's cell as it was.", "In our tests the cohesive energies of 22 transition metals missed by 0.4 eV per atom on average, and a compound carries its elements' errors in proportion.", "The states at the Fermi level are averaged over about 0.1 eV.", "A label such as Rh1 counts that element's sites, in the structure's order.", "The formation energy is relative to double hcp La, fcc Rh, diamond Ge and diamond Si.", "Our list of phases has no other structure of this formula, so none was compared."], "structure": {"cell": {"a": 4.232, "c": 9.93}, "sites": [["La", "2g", 0, 0.5, 0.2556], ["Rh", "1a", 0, 0, 0], ["Rh", "1b", 0.5, 0.5, 0], ["Rh", "2g", 0, 0.5, 0.6303], ["Ge", "1c", 0.5, 0.5, 0.5], ["Si", "1d", 0, 0, 0.5], ["Si", "2g", 0, 0.5, 0.8761]], "relaxed_in": "r²SCAN", "before_relaxation": {"source": "a calculated one from the Alexandria database", "space_group": "P-4m2", "cell": {"a": 4.252, "c": 9.961}, "sites": [["La", "2g", 0, 0.5, 0.2557], ["Rh", "1a", 0, 0, 0], ["Rh", "1b", 0.5, 0.5, 0], ["Rh", "2g", 0, 0.5, 0.6303], ["Ge", "1c", 0.5, 0.5, 0.5], ["Si", "1d", 0, 0, 0.5], ["Si", "2g", 0, 0.5, 0.8749]]}}, "values": {"formation_energy_eV_per_atom": -1.048, "energy_above_hull_meV_per_atom": 43, "cohesive_energy_eV_per_atom": 5.8, "band_gap_eV": 0.0, "states_at_fermi_level_per_eV_per_atom": 0.55, "unenhanced_sommerfeld_coefficient_mJ_per_K2_per_mol_of_atoms": 1.31, "density_g_per_cm3": 7.9, "volume_Å3_per_atom": 17.78, "magnetic_order": "none", "dimensions_of_bonding": 3, "is_polar": false, "nearest_neighbours_Å": {"Rh–Si": 2.44, "Rh–Ge": 2.48, "La–Rh": 3.2}, "neighbours": {"La": "8 Rh (4 at 3.20 and 4 at 3.30 Å), 2 Ge at 3.22 Å and 6 Si (2 at 3.22 and 4 at 3.27 Å) [1 more Si at 3.77 Å]", "Rh1 and Rh2": "4 Si at 2.45 Å, 4 Rh at 2.99 Å and 4 La at 3.30 Å", "Rh3": "3 Si (1 at 2.44 and 2 at 2.48 Å), 2 Ge at 2.48 Å and 4 La at 3.20 Å", "Ge": "4 Rh at 2.48 Å, 4 Si at 2.99 Å and 4 La at 3.22 Å", "Si1": "4 Rh at 2.48 Å, 4 Ge at 2.99 Å and 4 La at 3.22 Å", "Si2": "5 Rh (1 at 2.44 and 4 at 2.45 Å) and 4 La at 3.27 Å [1 more La at 3.77 Å]"}, "shortest_distances_of_other_pairs_Å": {"Si–Si": 3.87}, "lowest_mixture_of_other_formulas": [{"formula": "LaRh2Si2", "space_group": "I4/mmm", "share_of_atoms": 0.5, "formation_energy_eV_per_atom": -1.129, "structure_is_from": "the Materials Project"}, {"formula": "LaRh2GeSi", "space_group": "I4mm", "share_of_atoms": 0.5, "formation_energy_eV_per_atom": -1.054, "structure_is_by_analogy": true}], "energy_above_that_mixture_meV_per_atom": 43}, "notes_on_the_results": {"notes": ["No lower state came from starting with parallel or opposed spins."]}, "run_times": {"relaxation_and_ground_state": ["The learned potential PET-MAD, first guess at the structure, which DFT may not use (10 atoms): 16 s on 4 vCPUs (AMD EPYC).", "r²SCAN single point, 11 runs (10 atoms): from 10 s (196 k-points, light settings) to 28 s (196 k-points, spin-polarised, light settings) on 4 vCPUs (AMD EPYC), summing to 3.5 min.", "r²SCAN single point, 2 runs (20 atoms, spin-polarised, light settings): 12 s (98 k-points) and 24 s (128 k-points) on 16 vCPUs (AMD EPYC).", "r²SCAN relaxation, 2 runs (10 atoms): 13 s (256 k-points, 6 steps) and 15 s (486 k-points, 3 steps) on 16 vCPUs (AMD EPYC).", "r²SCAN single point with band energies (10 atoms, 256 k-points, bands at 126 k-points): 15 s on 16 vCPUs (AMD EPYC).", "Together these used 36 vCPU-minutes."]}}